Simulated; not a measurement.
{"formula": "MgNb2Ni9", "space_group": "P4/mmm", "property": "Bader charges", "method": {"name": "r²SCAN, with Bader's analysis of the density", "program": "our DFT code", "known_error": "In our tests on over 100 crystals, our DFT code's and VASP's mean charges of an element differed by 0.01 e in the median, and by about 0.3 e at most, in perchlorates, where our DFT code's match a calculation with all the electrons."}, "notes": ["Sites are numbered by element in the order of the structure's list, and are given only where an element's atoms differ by 0.05 e or more.", "A Bader charge is not an oxidation state: in a salt it's usually smaller, and in an alloy it also counts how the atoms share the space.", "Our own script averages the atoms' charges, and gives any maximum of the density on a bond between two like atoms of a non-metal or metalloid to those atoms.", "Electrons between the atoms, as in an electride, count as an atom's unless the density has a maximum there."], "structure": {"cell": {"a": 3.635, "c": 10.826}, "sites": [["Mg", "1a", 0, 0, 0], ["Nb", "2g", 0, 0, 0.3267], ["Ni", "1c", 0.5, 0.5, 0], ["Ni", "2e", 0, 0.5, 0.5], ["Ni", "2h", 0.5, 0.5, 0.336], ["Ni", "4i", 0, 0.5, 0.1691]], "relaxed_in": "r²SCAN", "starting_structure": "a calculated one from the Alexandria database"}, "values": {"mean_charges_e": {"Mg": 1.59, "Nb": 1.27, "Ni": -0.46}, "charges_of_unlike_sites_e": {"Ni1": -0.55, "Ni2": -0.4, "Ni3": -0.41, "Ni4": -0.49}, "mean_basin_volumes_Å3": {"Mg": 4.9, "Nb": 12.1, "Ni": 12.7}}, "ground_state": {"method": "r²SCAN", "program": "our DFT code", "energy_above_hull_meV_per_atom": 15, "magnetic_order": "none"}, "run_times": {"this_property": ["Our DFT code, r²SCAN single point with Bader charges (12 atoms, 588 k-points): 49 s on 4 vCPUs (AMD EPYC)."]}}